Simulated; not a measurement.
{"material": "amorphous In₅₇Ga₄₃ oxide", "nominal_atomic_percent": {"Ga": 17.2, "In": 22.8, "O": 60.0}, "how_its_cells_were_made": "The learned potential PET-MAD-S 1.6 cooled 6 melts of about 100 atoms (starting temperature 3200 to 3400 K) at 70 to 75 K/ps, with its pressure corrected to DFT's, to 45% of their starting temperature, and then to 300 K in a few ps. VASP, in r²SCAN+rVV10 without spin, then relaxed each glass's atoms and volume at 0 K. Springs kept the hot anions from pairing. So fast a quench leaves more disorder than a real glass has, and the composition may really crystallise or unmix.", "cell": "Number 5 of 6. One cell's values scatter about the glass's.", "atoms_in_the_cell": {"Ga": 17, "In": 23, "O": 60}, "structure": {"method": "A learned potential's quench, last relaxed in r²SCAN+rVV10 by our DFT code.", "cubic_cell_side_angstrom": 10.862, "positions_angstrom": {"Ga": [[4.22, 7.82, 0.62], [2.36, 6.69, 9.15], [10.18, 5.91, 3.89], [7.8, 1.21, 9.31], [9.09, 4.04, 1.3], [0.98, 0.44, 6.2], [10.49, 7.21, 10.16], [6.02, 3.33, 8.02], [0.09, 1.4, 9.29], [1.64, 6.85, 2.23], [0.3, 9.24, 3.69], [10.47, 6.72, 6.89], [4.59, 7.62, 3.72], [7.25, 5.67, 2.42], [3.84, 3.4, 2.12], [8.04, 7.97, 5.98], [3.25, 2.19, 9.93]], "In": [[3.98, 10.54, 4.2], [9.53, 9.83, 8.35], [1.42, 4.49, 0.56], [9.72, 1.35, 3.58], [5.48, 4.55, 10.76], [5.02, 10.51, 8.62], [8.56, 4.76, 9.2], [7.07, 8.18, 10.61], [7.34, 9.28, 2.99], [3.99, 2.33, 5.82], [5.58, 6.92, 8.21], [10.03, 10.12, 0.91], [9.29, 3.13, 6.23], [3.11, 5.46, 6.05], [1.88, 0.78, 1.69], [5.37, 0.4, 0.98], [6.96, 0.49, 5.91], [6.77, 2.28, 3.12], [1.26, 3.38, 4.19], [1.93, 9.89, 9.57], [2.29, 8.47, 6.39], [0.91, 3.93, 8.01], [6.28, 5.09, 5.44]], "O": [[9.35, 0.53, 10.03], [3.77, 4.93, 1.1], [2.89, 8.1, 10.21], [3.65, 0.36, 10.15], [4.77, 4.09, 6.63], [0.32, 7.43, 3.37], [6.31, 8.79, 8.68], [4.66, 3.17, 9.4], [8.4, 8.84, 1.15], [9.12, 5.56, 2.44], [3.33, 3.17, 3.85], [6.95, 0.35, 2.34], [10.84, 1.75, 5.45], [5.5, 9.2, 4.01], [2.11, 4.9, 9.43], [3.08, 8.64, 4.55], [9.29, 6.76, 5.28], [2.05, 3.69, 6.23], [10.33, 4.28, 4.74], [5.46, 1.36, 7.36], [3.54, 6.79, 7.67], [3.74, 0.38, 2.3], [8.12, 0.33, 7.67], [7.85, 9.57, 5.15], [8.74, 6.74, 9.97], [8.15, 1.85, 4.84], [10.1, 2.6, 8.16], [6.42, 5.12, 8.78], [5.42, 1.27, 4.64], [6.44, 7.2, 2.82], [8.7, 2.5, 2.14], [1.77, 2.21, 8.87], [1.28, 5.02, 2.66], [5.45, 9.14, 0.82], [9.98, 5.07, 7.59], [0.88, 0.47, 10.76], [0.9, 6.61, 0.51], [6.67, 4.34, 3.59], [10.23, 4.09, 10.74], [7.37, 4.77, 0.77], [7.46, 2.96, 9.31], [2.71, 0.72, 5.6], [3.38, 7.46, 2.21], [1.29, 6.64, 6.02], [5.39, 2.62, 1.48], [0.63, 2.0, 2.76], [2.56, 2.65, 0.78], [9.6, 10.19, 3.11], [7.38, 3.75, 6.68], [4.47, 6.05, 4.66], [0.61, 9.62, 5.48], [9.23, 8.09, 7.4], [0.52, 10.82, 7.98], [5.4, 6.75, 10.5], [10.65, 9.04, 10.06], [6.58, 6.93, 6.35], [0.67, 7.16, 8.54], [6.41, 0.33, 10.05], [1.07, 9.71, 2.06], [3.15, 9.69, 7.85]]}}, "density": {"method": "The volume that VASP's r²SCAN+rVV10 gave after the learned potential's quench.", "known_error": "It was 4% from the measured density (root mean square) in 45 oxide glasses and dense films.", "g_per_cm3": 6.2}, "thermal_conductivity": {"method": "Calculated by the harmonic theory of Allen and Feldman, in r²SCAN+rVV10 without spin, by our plane-wave PAW DFT code. That relaxed the cell's atoms again at its volume, to 0.003 eV/Å, and found its force constants by perturbation theory, at 500 eV and Γ. They were interpolated to 4×4×4 wavevectors, with the long-ranged forces of the Born charges. A mode's diffusivity sums its couplings to the others by the heat flux, and we gave that sum's delta function a Gaussian's standard deviation of 1 meV, which is four spacings of the lower half of the modes. The modes have Bose–Einstein statistics, and the structure is frozen at every temperature. Anharmonicity, the long free paths of sound waves, any electrons' heat and a film's interfaces are left out.", "known_error": "It usually reads low, and it failed its check on films. For about 55 bulk oxide glasses at room temperature, it gave a median 0.8 of the measured value, and 0.65 to 1.1 for eight in ten. About a quarter of those were measured as diffusivities, which we multiplied by our own heat capacities. For 19 oxide and nitride films the median was 0.8 too, but that range was 0.5 to 1.6, and it predicted the changes between one laboratory's films no better than assuming none. In–Zn and In–Ga–Zn oxides read 0.45 to 0.75, and no oxide of Hf or Zr could be checked. Other temperatures are nearly unchecked, and the cold values can be much lower still, as Si₃N₄'s was at 100 K.", "at_300_k_w_per_m_k": 0.79, "along_x_y_and_z_at_300_k_w_per_m_k": [0.814, 0.773, 0.783], "by_temperature_w_per_m_k": {"100 K": 0.461, "150 K": 0.597, "200 K": 0.687, "250 K": 0.748, "300 K": 0.79, "400 K": 0.842, "500 K": 0.87, "600 K": 0.886}}, "dielectric_response": {"method": "Perturbation theory in r²SCAN+rVV10 by our DFT code, on a shifted 2×2×2 mesh, with the ions' part from the harmonic modes at Γ. One soft mode can dominate that part in a cell.", "known_error": "These weren't themselves checked against measurements. In 356 oxide cells both constants were a median 2% above those of a method in VASP, whose static constant erred by about 25% against measured oxides. That one was 1.6 to 1.8 times too high for five of nine films with much La or Zr, and only 0.4 to 0.6 of the four highest measured constants, those of Nb₂O₅, SrTa₂O₆, LaLuO₃ and a bismuth borate.", "electronic_dielectric_constant": 4.18, "static_dielectric_constant": 14.0, "mean_born_charges_e": {"Ga": 2.94, "In": 3.24, "O": -2.08}}, "run_times": ["r²SCAN+rVV10 relaxation, perturbation theory with a field and Allen–Feldman sums in our DFT code (100 atoms): 658 s on 16 vCPUs (AMD EPYC)."]}